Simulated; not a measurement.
{"series": "O on the dangling bonds in a stack of Si₃N₄ on the polar faces of GaN", "what_changes": "the site", "about": "These values are gathered from the members' own records, and the series may have further members that aren't given here. A pair of members is compared in the methods that have both. The methods disagree on it if two put it in opposite orders, each by more than any stated margin, and it's otherwise too close to tell if one is within that margin. Signs are counted likewise. A percentage is null where the mean size is within the margin. Agreement between methods doesn't show that they're right.", "quantities": [{"quantity": "the binding energy against the free atoms or radicals, in eV, with the Fermi level at mid-gap in GaN", "methods_and_checks": ["Plane-wave PAW DFT, with waves that fade out about a cutoff of 510 eV and end at 561, the one k-point (¼, ¼, ¼) and 0.01 eV of Gaussian smearing. The meta-GGA r²SCAN and the screened hybrid HSE06 each relaxed all the atoms, at a fixed lattice. The learned potential PET-MAD proposed the forms. Each defect is in its lowest held charge, and a group such as OH is whole unless a note says otherwise. A layer's band edges are calculated apart, in the same functional on a k-mesh, and lined up by the potential at its inner atoms. They are the bulk material's, and lack a thin layer's confinement, though a monolayer's are those of the lone sheet. A crystal's have r²SCAN's shift from spin–orbit coupling, which nothing else has, and a glass's lie in the tails of its bands. Against 10 measured activation energies of H₂'s reaction with dangling bonds and of the H's loss, with zero-point terms, HSE06 was 0.35 eV off on average (16% of their size). That missed our marks, but beat predicting no change between like cases. The others' mean misses were: HISS 0.36 eV (17%), r²SCAN 0.39 eV (18%). At the Si and Ge of a channel, its barriers counted from H₂ in the gas were on average 0.33 eV too low (21%), and its energies to free an H atom 0.48 eV too high (18%). Some of the measured barriers count from H₂ dissolved in the oxide, which could move that first error by 0.1 eV (6%) either way. Those are all in Si, SiGe, SiC or SiO₂, and no other material's, passivant's or step's energy was checked. r²SCAN's anharmonic X–H stretches were on average 2.6% from 12 measured ones, some of them on free surfaces. That failed our check, as it did no better between like cases than predicting no change. Against 10 measured levels of dangling bonds at Si and SiC under SiO₂, HSE06 was 0.58 eV off on average (28% of the gap). That failed our check, as it did no better between like cases than predicting no change. On Si its +1/0 levels were on average 0.31 eV too low (28%), and its 0/−1 levels 0.13 eV too high (12%). On SiC those of a C adatom over a second-layer C, which may not be the measured centre, were 2.01 eV too high (62%). On the hollow site, which was tried afterwards, its +1/0 level was 0.43 eV too low (13%), and its 0/−1 level 0.92 eV too high (28%). Against 46 measured levels of main-group defects in bulk crystals, placed in the middle of such stacks' channels, HSE06 gave a value for 43, and was 0.13 eV off on average (7% of the gap). That missed our marks, but beat predicting no change between like cases. Against 24 measured levels of transition metals placed likewise, HSE06 was 0.18 eV off on average (13% of the gap). That passed our check. Against 9 measured levels in insulators, which are less surely assigned, HSE06 gave a value for 7, and was 0.54 eV off on average (8% of the insulator's calculated gap), mostly too low. That missed our marks, but beat predicting no change between like cases. Against 36 measured valence offsets at insulators, HSE06 was 0.73 eV off on average (36% of their size), mostly too low. That missed our marks, but beat predicting no change between like cases. HSE06's isotropic hyperfine couplings were a median of 22% from 9 measured ones. That missed our marks, but beat predicting no change between like cases. For Si₃N₄ on the polar faces of GaN, the HSE06 barrier for holes from amorphous Si₃N₄ into GaN, at its (0001) face, is 0.10 eV (23%) over the median of 4 laboratories' measurements, which span 1.6 eV. For Si₃N₄ on the polar faces of GaN, the HSE06 barrier for holes from GaN into amorphous Si₃N₄, at its (000-1) face, is 0.51 eV (11% of the latter layer's calculated gap) under the median of 2 laboratories' measurements. At the nitride's K centre (a dangling bond on Si with three N behind it), HSE06 had the neutral's spin on that Si, as measured, at 6 of 6 sites, and the measured negative U at 2 of 6 sites (with no value at 1). The mean of its two levels was 1.22 eV too low (27% of the gap). This is no independent check. "], "members": [{"member": "a dangling bond on Ga, backed by three N, at H159, 0.6 Å into the GaN from interface 1, the Ga face, (0001), of GaN under Si₃N₄", "note": "At mid-gap HSE06 has the charge +1 when bare, and −1 with the passivant. The stack was built round an H atom at this site, so a larger passivant may have less room than one that was there as the insulator grew. In HSE06 the passivant isn't only a cap, as it also bonds to other atoms: in charge +1 and 0, Si229; in charge −1, Si194. Such a charge's energies aren't those of one bond. With the passivant: In HSE06's charge +1, 0 and −1 one of the stack's own H atoms has left its bond (N155–H156), which makes another defect. Its energy and levels include that reaction.", "HSE06": 5.58, "HISS": 5.7, "r²SCAN": 6.25}, {"member": "a dangling bond on Ga, backed by three N, at H160, 0.6 Å into the GaN from interface 1, the Ga face, (0001), of GaN under Si₃N₄", "note": "At mid-gap HSE06 has the charge +1 when bare, and −1 with the passivant. The stack was built round an H atom at this site, so a larger passivant may have less room than one that was there as the insulator grew. In HSE06 the passivant isn't only a cap, as it also bonds to other atoms: in charge −1, Si201. Such a charge's energies aren't those of one bond. Bare: In HSE06's charge −1 every held start rebonded, so that the defect left the site at which it was made, or spread into the glass. A level to a charge that stayed includes that rearrangement, which needn't be undone when the carrier returns.", "HSE06": 5.4, "HISS": 5.53, "r²SCAN": 6.1}, {"member": "a dangling bond on Si, backed by three N, at H168, 1.0 Å into the amorphous Si₃N₄ from interface 2, the N face, (000-1), of GaN under Si₃N₄", "note": "At mid-gap HSE06 has the charge +1 when bare, and +1 with the passivant. The stack was built round an H atom at this site, so a larger passivant may have less room than one that was there as the insulator grew. In HSE06 the passivant isn't only a cap, as it also bonds to other atoms: in charge +1 and −1, Si227; in charge 0, Ga23. Such a charge's energies aren't those of one bond. With the passivant: In charge 0 the atoms ended in different forms in HSE06 and r²SCAN, so part of their difference is one of structure. With the passivant: In HSE06's charge +1 the defect's rebonding has left Si222 short of a bond, about 4 Å away and 3.1 Å into the amorphous Si₃N₄ from interface 2, the N face, (000-1), of GaN under Si₃N₄. A carrier on such an atom counts as staying at the defect, but the place given and the model of the images don't follow it there. ", "HSE06": 5.16, "HISS": 5.36, "r²SCAN": 5.4}], "agreement": {"margin": 0.05, "all methods": {"on_each_member's_sign": {"agree": 3, "disagree": 0}, "on_each_pair's_order": {"agree": 3, "disagree": 0}}, "HISS against HSE06": {"on_each_member's_sign": {"agree": 3, "disagree": 0}, "on_each_pair's_order": {"agree": 3, "disagree": 0}, "mean_difference": 0.15, "mean_absolute_difference_as_percent_of_the_mean_size": 2.8, "mean_absolute_difference_in_changes_between_members_as_percent_of_their_mean_size": 19.0}, "r²SCAN against HSE06": {"on_each_member's_sign": {"agree": 3, "disagree": 0}, "on_each_pair's_order": {"agree": 3, "disagree": 0}, "mean_difference": 0.537, "mean_absolute_difference_as_percent_of_the_mean_size": 10.0, "mean_absolute_difference_in_changes_between_members_as_percent_of_their_mean_size": 109.5}}}, {"quantity": "the energy that passivation takes up, in eV, with atoms exchanged with their elements and the Fermi level at mid-gap in GaN", "methods_and_checks": ["Plane-wave PAW DFT, with waves that fade out about a cutoff of 510 eV and end at 561, the one k-point (¼, ¼, ¼) and 0.01 eV of Gaussian smearing. The meta-GGA r²SCAN and the screened hybrid HSE06 each relaxed all the atoms, at a fixed lattice. The learned potential PET-MAD proposed the forms. Each defect is in its lowest held charge, and a group such as OH is whole unless a note says otherwise. A layer's band edges are calculated apart, in the same functional on a k-mesh, and lined up by the potential at its inner atoms. They are the bulk material's, and lack a thin layer's confinement, though a monolayer's are those of the lone sheet. A crystal's have r²SCAN's shift from spin–orbit coupling, which nothing else has, and a glass's lie in the tails of its bands. Against 10 measured activation energies of H₂'s reaction with dangling bonds and of the H's loss, with zero-point terms, HSE06 was 0.35 eV off on average (16% of their size). That missed our marks, but beat predicting no change between like cases. The others' mean misses were: HISS 0.36 eV (17%), r²SCAN 0.39 eV (18%). At the Si and Ge of a channel, its barriers counted from H₂ in the gas were on average 0.33 eV too low (21%), and its energies to free an H atom 0.48 eV too high (18%). Some of the measured barriers count from H₂ dissolved in the oxide, which could move that first error by 0.1 eV (6%) either way. Those are all in Si, SiGe, SiC or SiO₂, and no other material's, passivant's or step's energy was checked. r²SCAN's anharmonic X–H stretches were on average 2.6% from 12 measured ones, some of them on free surfaces. That failed our check, as it did no better between like cases than predicting no change. Against 10 measured levels of dangling bonds at Si and SiC under SiO₂, HSE06 was 0.58 eV off on average (28% of the gap). That failed our check, as it did no better between like cases than predicting no change. On Si its +1/0 levels were on average 0.31 eV too low (28%), and its 0/−1 levels 0.13 eV too high (12%). On SiC those of a C adatom over a second-layer C, which may not be the measured centre, were 2.01 eV too high (62%). On the hollow site, which was tried afterwards, its +1/0 level was 0.43 eV too low (13%), and its 0/−1 level 0.92 eV too high (28%). Against 46 measured levels of main-group defects in bulk crystals, placed in the middle of such stacks' channels, HSE06 gave a value for 43, and was 0.13 eV off on average (7% of the gap). That missed our marks, but beat predicting no change between like cases. Against 24 measured levels of transition metals placed likewise, HSE06 was 0.18 eV off on average (13% of the gap). That passed our check. Against 9 measured levels in insulators, which are less surely assigned, HSE06 gave a value for 7, and was 0.54 eV off on average (8% of the insulator's calculated gap), mostly too low. That missed our marks, but beat predicting no change between like cases. Against 36 measured valence offsets at insulators, HSE06 was 0.73 eV off on average (36% of their size), mostly too low. That missed our marks, but beat predicting no change between like cases. HSE06's isotropic hyperfine couplings were a median of 22% from 9 measured ones. That missed our marks, but beat predicting no change between like cases. For Si₃N₄ on the polar faces of GaN, the HSE06 barrier for holes from amorphous Si₃N₄ into GaN, at its (0001) face, is 0.10 eV (23%) over the median of 4 laboratories' measurements, which span 1.6 eV. For Si₃N₄ on the polar faces of GaN, the HSE06 barrier for holes from GaN into amorphous Si₃N₄, at its (000-1) face, is 0.51 eV (11% of the latter layer's calculated gap) under the median of 2 laboratories' measurements. At the nitride's K centre (a dangling bond on Si with three N behind it), HSE06 had the neutral's spin on that Si, as measured, at 6 of 6 sites, and the measured negative U at 2 of 6 sites (with no value at 1). The mean of its two levels was 1.22 eV too low (27% of the gap). This is no independent check. "], "members": [{"member": "a dangling bond on Ga, backed by three N, at H159, 0.6 Å into the GaN from interface 1, the Ga face, (0001), of GaN under Si₃N₄", "note": "At mid-gap HSE06 has the charge +1 when bare, and −1 with the passivant. The stack was built round an H atom at this site, so a larger passivant may have less room than one that was there as the insulator grew. In HSE06 the passivant isn't only a cap, as it also bonds to other atoms: in charge +1 and 0, Si229; in charge −1, Si194. Such a charge's energies aren't those of one bond. With the passivant: In HSE06's charge +1, 0 and −1 one of the stack's own H atoms has left its bond (N155–H156), which makes another defect. Its energy and levels include that reaction.", "HSE06": -2.86, "HISS": -3.17, "r²SCAN": -3.42}, {"member": "a dangling bond on Ga, backed by three N, at H160, 0.6 Å into the GaN from interface 1, the Ga face, (0001), of GaN under Si₃N₄", "note": "At mid-gap HSE06 has the charge +1 when bare, and −1 with the passivant. The stack was built round an H atom at this site, so a larger passivant may have less room than one that was there as the insulator grew. In HSE06 the passivant isn't only a cap, as it also bonds to other atoms: in charge −1, Si201. Such a charge's energies aren't those of one bond. Bare: In HSE06's charge −1 every held start rebonded, so that the defect left the site at which it was made, or spread into the glass. A level to a charge that stayed includes that rearrangement, which needn't be undone when the carrier returns.", "HSE06": -2.68, "HISS": -3.0, "r²SCAN": -3.27}, {"member": "a dangling bond on Si, backed by three N, at H168, 1.0 Å into the amorphous Si₃N₄ from interface 2, the N face, (000-1), of GaN under Si₃N₄", "note": "At mid-gap HSE06 has the charge +1 when bare, and +1 with the passivant. The stack was built round an H atom at this site, so a larger passivant may have less room than one that was there as the insulator grew. In HSE06 the passivant isn't only a cap, as it also bonds to other atoms: in charge +1 and −1, Si227; in charge 0, Ga23. Such a charge's energies aren't those of one bond. With the passivant: In charge 0 the atoms ended in different forms in HSE06 and r²SCAN, so part of their difference is one of structure. With the passivant: In HSE06's charge +1 the defect's rebonding has left Si222 short of a bond, about 4 Å away and 3.1 Å into the amorphous Si₃N₄ from interface 2, the N face, (000-1), of GaN under Si₃N₄. A carrier on such an atom counts as staying at the defect, but the place given and the model of the images don't follow it there. ", "HSE06": -2.45, "HISS": -2.83, "r²SCAN": -2.57}], "agreement": {"margin": 0.05, "all methods": {"on_each_member's_sign": {"agree": 3, "disagree": 0}, "on_each_pair's_order": {"agree": 3, "disagree": 0}}, "HISS against HSE06": {"on_each_member's_sign": {"agree": 3, "disagree": 0}, "on_each_pair's_order": {"agree": 3, "disagree": 0}, "mean_difference": -0.337, "mean_absolute_difference_as_percent_of_the_mean_size": 12.6, "mean_absolute_difference_in_changes_between_members_as_percent_of_their_mean_size": 17.1}, "r²SCAN against HSE06": {"on_each_member's_sign": {"agree": 3, "disagree": 0}, "on_each_pair's_order": {"agree": 3, "disagree": 0}, "mean_difference": -0.423, "mean_absolute_difference_as_percent_of_the_mean_size": 15.9, "mean_absolute_difference_in_changes_between_members_as_percent_of_their_mean_size": 114.6}}}, {"quantity": "the level +1/0 with the passivant, in eV over the valence edge of GaN", "methods_and_checks": ["Plane-wave PAW DFT, with waves that fade out about a cutoff of 510 eV and end at 561, the one k-point (¼, ¼, ¼) and 0.01 eV of Gaussian smearing. The meta-GGA r²SCAN and the screened hybrid HSE06 each relaxed all the atoms, at a fixed lattice. The learned potential PET-MAD proposed the forms. Each defect is in its lowest held charge, and a group such as OH is whole unless a note says otherwise. A layer's band edges are calculated apart, in the same functional on a k-mesh, and lined up by the potential at its inner atoms. They are the bulk material's, and lack a thin layer's confinement, though a monolayer's are those of the lone sheet. A crystal's have r²SCAN's shift from spin–orbit coupling, which nothing else has, and a glass's lie in the tails of its bands. Against 10 measured activation energies of H₂'s reaction with dangling bonds and of the H's loss, with zero-point terms, HSE06 was 0.35 eV off on average (16% of their size). That missed our marks, but beat predicting no change between like cases. The others' mean misses were: HISS 0.36 eV (17%), r²SCAN 0.39 eV (18%). At the Si and Ge of a channel, its barriers counted from H₂ in the gas were on average 0.33 eV too low (21%), and its energies to free an H atom 0.48 eV too high (18%). Some of the measured barriers count from H₂ dissolved in the oxide, which could move that first error by 0.1 eV (6%) either way. Those are all in Si, SiGe, SiC or SiO₂, and no other material's, passivant's or step's energy was checked. r²SCAN's anharmonic X–H stretches were on average 2.6% from 12 measured ones, some of them on free surfaces. That failed our check, as it did no better between like cases than predicting no change. Against 10 measured levels of dangling bonds at Si and SiC under SiO₂, HSE06 was 0.58 eV off on average (28% of the gap). That failed our check, as it did no better between like cases than predicting no change. On Si its +1/0 levels were on average 0.31 eV too low (28%), and its 0/−1 levels 0.13 eV too high (12%). On SiC those of a C adatom over a second-layer C, which may not be the measured centre, were 2.01 eV too high (62%). On the hollow site, which was tried afterwards, its +1/0 level was 0.43 eV too low (13%), and its 0/−1 level 0.92 eV too high (28%). Against 46 measured levels of main-group defects in bulk crystals, placed in the middle of such stacks' channels, HSE06 gave a value for 43, and was 0.13 eV off on average (7% of the gap). That missed our marks, but beat predicting no change between like cases. Against 24 measured levels of transition metals placed likewise, HSE06 was 0.18 eV off on average (13% of the gap). That passed our check. Against 9 measured levels in insulators, which are less surely assigned, HSE06 gave a value for 7, and was 0.54 eV off on average (8% of the insulator's calculated gap), mostly too low. That missed our marks, but beat predicting no change between like cases. Against 36 measured valence offsets at insulators, HSE06 was 0.73 eV off on average (36% of their size), mostly too low. That missed our marks, but beat predicting no change between like cases. HSE06's isotropic hyperfine couplings were a median of 22% from 9 measured ones. That missed our marks, but beat predicting no change between like cases. For Si₃N₄ on the polar faces of GaN, the HSE06 barrier for holes from amorphous Si₃N₄ into GaN, at its (0001) face, is 0.10 eV (23%) over the median of 4 laboratories' measurements, which span 1.6 eV. For Si₃N₄ on the polar faces of GaN, the HSE06 barrier for holes from GaN into amorphous Si₃N₄, at its (000-1) face, is 0.51 eV (11% of the latter layer's calculated gap) under the median of 2 laboratories' measurements. At the nitride's K centre (a dangling bond on Si with three N behind it), HSE06 had the neutral's spin on that Si, as measured, at 6 of 6 sites, and the measured negative U at 2 of 6 sites (with no value at 1). The mean of its two levels was 1.22 eV too low (27% of the gap). This is no independent check. "], "members": [{"member": "a dangling bond on Ga, backed by three N, at H159, 0.6 Å into the GaN from interface 1, the Ga face, (0001), of GaN under Si₃N₄", "note": "In HSE06 these two charges are never the lowest together. The stack was built round an H atom at this site, so a larger passivant may have less room than one that was there as the insulator grew. In HSE06 the passivant isn't only a cap, as it also bonds to other atoms: in charge +1 and 0, Si229; in charge −1, Si194. Such a charge's energies aren't those of one bond. With the passivant: In HSE06's charge +1, 0 and −1 one of the stack's own H atoms has left its bond (N155–H156), which makes another defect. Its energy and levels include that reaction.", "HSE06": 1.51, "HISS": 1.9, "TASK": 0.51}, {"member": "a dangling bond on Si, backed by three N, at H168, 1.0 Å into the amorphous Si₃N₄ from interface 2, the N face, (000-1), of GaN under Si₃N₄", "note": "In HSE06 these two charges are never the lowest together. The stack was built round an H atom at this site, so a larger passivant may have less room than one that was there as the insulator grew. In HSE06 the passivant isn't only a cap, as it also bonds to other atoms: in charge +1 and −1, Si227; in charge 0, Ga23. Such a charge's energies aren't those of one bond. With the passivant: In charge 0 the atoms ended in different forms in HSE06 and r²SCAN, so part of their difference is one of structure. With the passivant: In HSE06's charge +1 the defect's rebonding has left Si222 short of a bond, about 4 Å away and 3.1 Å into the amorphous Si₃N₄ from interface 2, the N face, (000-1), of GaN under Si₃N₄. A carrier on such an atom counts as staying at the defect, but the place given and the model of the images don't follow it there. ", "HSE06": 2.98, "HISS": 3.42, "TASK": 2.15, "r²SCAN": 2.15}], "agreement": {"margin": 0.05, "HISS against HSE06": {"on_each_member's_sign": {"agree": 2, "disagree": 0}, "on_each_pair's_order": {"agree": 1, "disagree": 0}, "mean_difference": 0.415, "mean_absolute_difference_as_percent_of_the_mean_size": 18.5, "mean_absolute_difference_in_changes_between_members_as_percent_of_their_mean_size": 3.4}, "TASK against HSE06": {"on_each_member's_sign": {"agree": 2, "disagree": 0}, "on_each_pair's_order": {"agree": 1, "disagree": 0}, "mean_difference": -0.915, "mean_absolute_difference_as_percent_of_the_mean_size": 40.8, "mean_absolute_difference_in_changes_between_members_as_percent_of_their_mean_size": 11.6}}}, {"quantity": "the level +1/−1 with the passivant, in eV over the valence edge of GaN", "methods_and_checks": ["Plane-wave PAW DFT, with waves that fade out about a cutoff of 510 eV and end at 561, the one k-point (¼, ¼, ¼) and 0.01 eV of Gaussian smearing. The meta-GGA r²SCAN and the screened hybrid HSE06 each relaxed all the atoms, at a fixed lattice. The learned potential PET-MAD proposed the forms. Each defect is in its lowest held charge, and a group such as OH is whole unless a note says otherwise. A layer's band edges are calculated apart, in the same functional on a k-mesh, and lined up by the potential at its inner atoms. They are the bulk material's, and lack a thin layer's confinement, though a monolayer's are those of the lone sheet. A crystal's have r²SCAN's shift from spin–orbit coupling, which nothing else has, and a glass's lie in the tails of its bands. Against 10 measured activation energies of H₂'s reaction with dangling bonds and of the H's loss, with zero-point terms, HSE06 was 0.35 eV off on average (16% of their size). That missed our marks, but beat predicting no change between like cases. The others' mean misses were: HISS 0.36 eV (17%), r²SCAN 0.39 eV (18%). At the Si and Ge of a channel, its barriers counted from H₂ in the gas were on average 0.33 eV too low (21%), and its energies to free an H atom 0.48 eV too high (18%). Some of the measured barriers count from H₂ dissolved in the oxide, which could move that first error by 0.1 eV (6%) either way. Those are all in Si, SiGe, SiC or SiO₂, and no other material's, passivant's or step's energy was checked. r²SCAN's anharmonic X–H stretches were on average 2.6% from 12 measured ones, some of them on free surfaces. That failed our check, as it did no better between like cases than predicting no change. Against 10 measured levels of dangling bonds at Si and SiC under SiO₂, HSE06 was 0.58 eV off on average (28% of the gap). That failed our check, as it did no better between like cases than predicting no change. On Si its +1/0 levels were on average 0.31 eV too low (28%), and its 0/−1 levels 0.13 eV too high (12%). On SiC those of a C adatom over a second-layer C, which may not be the measured centre, were 2.01 eV too high (62%). On the hollow site, which was tried afterwards, its +1/0 level was 0.43 eV too low (13%), and its 0/−1 level 0.92 eV too high (28%). Against 46 measured levels of main-group defects in bulk crystals, placed in the middle of such stacks' channels, HSE06 gave a value for 43, and was 0.13 eV off on average (7% of the gap). That missed our marks, but beat predicting no change between like cases. Against 24 measured levels of transition metals placed likewise, HSE06 was 0.18 eV off on average (13% of the gap). That passed our check. Against 9 measured levels in insulators, which are less surely assigned, HSE06 gave a value for 7, and was 0.54 eV off on average (8% of the insulator's calculated gap), mostly too low. That missed our marks, but beat predicting no change between like cases. Against 36 measured valence offsets at insulators, HSE06 was 0.73 eV off on average (36% of their size), mostly too low. That missed our marks, but beat predicting no change between like cases. HSE06's isotropic hyperfine couplings were a median of 22% from 9 measured ones. That missed our marks, but beat predicting no change between like cases. For Si₃N₄ on the polar faces of GaN, the HSE06 barrier for holes from amorphous Si₃N₄ into GaN, at its (0001) face, is 0.10 eV (23%) over the median of 4 laboratories' measurements, which span 1.6 eV. For Si₃N₄ on the polar faces of GaN, the HSE06 barrier for holes from GaN into amorphous Si₃N₄, at its (000-1) face, is 0.51 eV (11% of the latter layer's calculated gap) under the median of 2 laboratories' measurements. At the nitride's K centre (a dangling bond on Si with three N behind it), HSE06 had the neutral's spin on that Si, as measured, at 6 of 6 sites, and the measured negative U at 2 of 6 sites (with no value at 1). The mean of its two levels was 1.22 eV too low (27% of the gap). This is no independent check. "], "members": [{"member": "a dangling bond on Ga, backed by three N, at H159, 0.6 Å into the GaN from interface 1, the Ga face, (0001), of GaN under Si₃N₄", "note": "The stack was built round an H atom at this site, so a larger passivant may have less room than one that was there as the insulator grew. In HSE06 the passivant isn't only a cap, as it also bonds to other atoms: in charge +1 and 0, Si229; in charge −1, Si194. Such a charge's energies aren't those of one bond. With the passivant: In HSE06's charge +1, 0 and −1 one of the stack's own H atoms has left its bond (N155–H156), which makes another defect. Its energy and levels include that reaction.", "HSE06": 0.99, "HISS": 1.34, "TASK": 0.31}, {"member": "a dangling bond on Si, backed by three N, at H168, 1.0 Å into the amorphous Si₃N₄ from interface 2, the N face, (000-1), of GaN under Si₃N₄", "note": "The stack was built round an H atom at this site, so a larger passivant may have less room than one that was there as the insulator grew. In HSE06 the passivant isn't only a cap, as it also bonds to other atoms: in charge +1 and −1, Si227; in charge 0, Ga23. Such a charge's energies aren't those of one bond. With the passivant: In charge 0 the atoms ended in different forms in HSE06 and r²SCAN, so part of their difference is one of structure. With the passivant: In HSE06's charge +1 the defect's rebonding has left Si222 short of a bond, about 4 Å away and 3.1 Å into the amorphous Si₃N₄ from interface 2, the N face, (000-1), of GaN under Si₃N₄. A carrier on such an atom counts as staying at the defect, but the place given and the model of the images don't follow it there. ", "HSE06": 1.82, "HISS": 2.24, "TASK": 1.13, "r²SCAN": 1.16}], "agreement": {"margin": 0.05, "HISS against HSE06": {"on_each_member's_sign": {"agree": 2, "disagree": 0}, "on_each_pair's_order": {"agree": 1, "disagree": 0}, "mean_difference": 0.385, "mean_absolute_difference_as_percent_of_the_mean_size": 27.4, "mean_absolute_difference_in_changes_between_members_as_percent_of_their_mean_size": 8.4}, "TASK against HSE06": {"on_each_member's_sign": {"agree": 2, "disagree": 0}, "on_each_pair's_order": {"agree": 1, "disagree": 0}, "mean_difference": -0.685, "mean_absolute_difference_as_percent_of_the_mean_size": 48.8, "mean_absolute_difference_in_changes_between_members_as_percent_of_their_mean_size": 1.2}}}, {"quantity": "the level 0/−1 with the passivant, in eV over the valence edge of GaN", "methods_and_checks": ["Plane-wave PAW DFT, with waves that fade out about a cutoff of 510 eV and end at 561, the one k-point (¼, ¼, ¼) and 0.01 eV of Gaussian smearing. The meta-GGA r²SCAN and the screened hybrid HSE06 each relaxed all the atoms, at a fixed lattice. The learned potential PET-MAD proposed the forms. Each defect is in its lowest held charge, and a group such as OH is whole unless a note says otherwise. A layer's band edges are calculated apart, in the same functional on a k-mesh, and lined up by the potential at its inner atoms. They are the bulk material's, and lack a thin layer's confinement, though a monolayer's are those of the lone sheet. A crystal's have r²SCAN's shift from spin–orbit coupling, which nothing else has, and a glass's lie in the tails of its bands. Against 10 measured activation energies of H₂'s reaction with dangling bonds and of the H's loss, with zero-point terms, HSE06 was 0.35 eV off on average (16% of their size). That missed our marks, but beat predicting no change between like cases. The others' mean misses were: HISS 0.36 eV (17%), r²SCAN 0.39 eV (18%). At the Si and Ge of a channel, its barriers counted from H₂ in the gas were on average 0.33 eV too low (21%), and its energies to free an H atom 0.48 eV too high (18%). Some of the measured barriers count from H₂ dissolved in the oxide, which could move that first error by 0.1 eV (6%) either way. Those are all in Si, SiGe, SiC or SiO₂, and no other material's, passivant's or step's energy was checked. r²SCAN's anharmonic X–H stretches were on average 2.6% from 12 measured ones, some of them on free surfaces. That failed our check, as it did no better between like cases than predicting no change. Against 10 measured levels of dangling bonds at Si and SiC under SiO₂, HSE06 was 0.58 eV off on average (28% of the gap). That failed our check, as it did no better between like cases than predicting no change. On Si its +1/0 levels were on average 0.31 eV too low (28%), and its 0/−1 levels 0.13 eV too high (12%). On SiC those of a C adatom over a second-layer C, which may not be the measured centre, were 2.01 eV too high (62%). On the hollow site, which was tried afterwards, its +1/0 level was 0.43 eV too low (13%), and its 0/−1 level 0.92 eV too high (28%). Against 46 measured levels of main-group defects in bulk crystals, placed in the middle of such stacks' channels, HSE06 gave a value for 43, and was 0.13 eV off on average (7% of the gap). That missed our marks, but beat predicting no change between like cases. Against 24 measured levels of transition metals placed likewise, HSE06 was 0.18 eV off on average (13% of the gap). That passed our check. Against 9 measured levels in insulators, which are less surely assigned, HSE06 gave a value for 7, and was 0.54 eV off on average (8% of the insulator's calculated gap), mostly too low. That missed our marks, but beat predicting no change between like cases. Against 36 measured valence offsets at insulators, HSE06 was 0.73 eV off on average (36% of their size), mostly too low. That missed our marks, but beat predicting no change between like cases. HSE06's isotropic hyperfine couplings were a median of 22% from 9 measured ones. That missed our marks, but beat predicting no change between like cases. For Si₃N₄ on the polar faces of GaN, the HSE06 barrier for holes from amorphous Si₃N₄ into GaN, at its (0001) face, is 0.10 eV (23%) over the median of 4 laboratories' measurements, which span 1.6 eV. For Si₃N₄ on the polar faces of GaN, the HSE06 barrier for holes from GaN into amorphous Si₃N₄, at its (000-1) face, is 0.51 eV (11% of the latter layer's calculated gap) under the median of 2 laboratories' measurements. At the nitride's K centre (a dangling bond on Si with three N behind it), HSE06 had the neutral's spin on that Si, as measured, at 6 of 6 sites, and the measured negative U at 2 of 6 sites (with no value at 1). The mean of its two levels was 1.22 eV too low (27% of the gap). This is no independent check. "], "members": [{"member": "a dangling bond on Ga, backed by three N, at H159, 0.6 Å into the GaN from interface 1, the Ga face, (0001), of GaN under Si₃N₄", "note": "In HSE06 these two charges are never the lowest together. The stack was built round an H atom at this site, so a larger passivant may have less room than one that was there as the insulator grew. In HSE06 the passivant isn't only a cap, as it also bonds to other atoms: in charge +1 and 0, Si229; in charge −1, Si194. Such a charge's energies aren't those of one bond. With the passivant: In HSE06's charge +1, 0 and −1 one of the stack's own H atoms has left its bond (N155–H156), which makes another defect. Its energy and levels include that reaction.", "HSE06": 0.48, "HISS": 0.78, "TASK": 0.11, "r²SCAN": 0.17}, {"member": "a dangling bond on Si, backed by three N, at H168, 1.0 Å into the amorphous Si₃N₄ from interface 2, the N face, (000-1), of GaN under Si₃N₄", "note": "In HSE06 these two charges are never the lowest together. The stack was built round an H atom at this site, so a larger passivant may have less room than one that was there as the insulator grew. In HSE06 the passivant isn't only a cap, as it also bonds to other atoms: in charge +1 and −1, Si227; in charge 0, Ga23. Such a charge's energies aren't those of one bond. With the passivant: In charge 0 the atoms ended in different forms in HSE06 and r²SCAN, so part of their difference is one of structure. With the passivant: In HSE06's charge +1 the defect's rebonding has left Si222 short of a bond, about 4 Å away and 3.1 Å into the amorphous Si₃N₄ from interface 2, the N face, (000-1), of GaN under Si₃N₄. A carrier on such an atom counts as staying at the defect, but the place given and the model of the images don't follow it there. ", "HSE06": 0.67, "HISS": 1.07, "TASK": 0.11, "r²SCAN": 0.17}], "agreement": {"margin": 0.05, "HISS against HSE06": {"on_each_member's_sign": {"agree": 2, "disagree": 0}, "on_each_pair's_order": {"agree": 1, "disagree": 0}, "mean_difference": 0.35, "mean_absolute_difference_as_percent_of_the_mean_size": 60.9, "mean_absolute_difference_in_changes_between_members_as_percent_of_their_mean_size": 52.6}, "TASK against HSE06": {"on_each_member's_sign": {"agree": 2, "disagree": 0}, "on_each_pair's_order": {"agree": 0, "disagree": 0, "too_close_to_tell": 1}, "mean_difference": -0.465, "mean_absolute_difference_as_percent_of_the_mean_size": 80.9, "mean_absolute_difference_in_changes_between_members_as_percent_of_their_mean_size": 100.0}, "r²SCAN against HSE06": {"on_each_member's_sign": {"agree": 2, "disagree": 0}, "on_each_pair's_order": {"agree": 0, "disagree": 0, "too_close_to_tell": 1}, "mean_difference": -0.405, "mean_absolute_difference_as_percent_of_the_mean_size": 70.4, "mean_absolute_difference_in_changes_between_members_as_percent_of_their_mean_size": 100.0}}}]}